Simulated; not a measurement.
{"formula": "Eu2F5", "space_group": "C2/c", "property": "Bader charges", "method": {"name": "r²SCAN, with Bader's analysis of the density", "program": "our DFT code", "known_error": "In our tests on over 100 crystals, our DFT code's and VASP's mean charges of an element differed by 0.01 e in the median, and by about 0.3 e at most, in perchlorates, where our DFT code's match a calculation with all the electrons."}, "notes": ["A Bader charge is not an oxidation state: in a salt it's usually smaller, and in an alloy it also counts how the atoms share the space.", "Our own script averages the atoms' charges, and gives any maximum of the density on a bond between two like atoms of a non-metal or metalloid to those atoms.", "Electrons between the atoms, as in an electride, count as an atom's unless the density has a maximum there.", "The remaining notes are on the crystal's structure and ground state.", "r²SCAN can make the volume of a compound of divalent Eu 5% too small. It also binds trivalent Eu too weakly, by about 0.6 eV for each Eu atom beyond its usual error, in our test against measurement.", "r²SCAN can choose the wrong magnetic order in a metal."], "caution": "The crystal's structure or ground state is in some doubt; see the notes after the results.", "structure": {"cell": {"a": 12.888, "b": 5.043, "c": 6.338, "beta": 100.46}, "sites": [["Eu", "8f", 0.1139, 0.2216, 0.0898], ["F", "4e", 0, 0.9097, 0.25], ["F", "8f", 0.0796, 0.3569, 0.4308], ["F", "8f", 0.2177, 0.0762, 0.835]], "relaxed_in": "r²SCAN", "starting_structure": "a guess, made by putting other elements into another crystal's structure, and relaxing or resizing it with learned potentials"}, "values": {"mean_charges_e": {"Eu": 2.04, "F": -0.82}, "mean_basin_volumes_Å3": {"Eu": 15.7, "F": 14.0}}, "ground_state": {"method": "r²SCAN", "program": "our DFT code", "energy_above_hull_meV_per_atom": 23, "magnetic_order": "ferromagnetic", "kind_of_order_is_decided_in_this_method": false}, "notes_on_the_results": {"notes": ["The remaining notes are on the crystal's structure and ground state.", "The crystal lies 23 meV per atom above another structure of this formula, one from our own calculations in space group C2/c too but with its atoms arranged differently.", "Its Eu has a moment of about 6 μB, which marks it as trivalent, or nearly so. The real trivalent ion has no moment in its ground state, since its orbital moment, which is left out here, cancels its spin. r²SCAN also puts its one empty majority-spin 4f level at or just above the Fermi level, which closes any real gap or makes it far too narrow.", "The magnetic order is undecided, since the lowest states are too close to rank with confidence.", "r²SCAN puts europium's filled 4f states too high, which often closes a gap, and then makes its magnetic order unreliable. In that functional the crystal's electrons nearly fill whole bands, so the real one may well be a semiconductor."]}, "run_times": {"this_property": ["Our DFT code, r²SCAN single point with Bader charges (14 atoms, 480 k-points, spin-polarised): 2.0 min on 16 vCPUs (Intel Xeon)."]}}